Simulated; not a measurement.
{"formula": "Ba3P6O6N8", "space_group": "P-3", "property": "point defect", "of": {"defect": "La on Ba's site", "site": ["Ba", "1a", 0, 0, 0]}, "method": {"name": "HSE06 supercell at one k-point, with the atoms held where r²SCAN left them after a search in PBEsol, and corrected for its size", "program": "VASP 6.6.1, with our DFT code for the band gap and the permittivities, and pydefect 0.10.1 for the correction"}, "notes": ["VASP then ran HSE06 on five of the defect's structures and on the perfect cell, with the atoms held. Those are the states that were stable in r²SCAN or might become so, with any other spin that lay lowest in PBEsol but that neither of the two could hold, and the hybrid hasn't tested any other charge. The valence-band top is the perfect cell's highest level, moved by r²SCAN's step from its k-point to the true top, and the gap of 6.0 eV is HSE06's by our DFT code.", "Where La has a partly filled d or f shell, its levels are less sure, since its structures and spins come from semilocal functionals, and a hybrid too can misplace such a shell.", "This La has its usual valence at a charge of +1, so at −1 and −3 the last electrons may be trapped on the host's atoms beside it. Only the nearest neighbours are listed, so longer bonds may be left out.", "The remaining notes are on the crystal's structure and ground state.", "The gap in r²SCAN is typically 20 to 30% too narrow, by our tests."], "caution": "Some of these results are doubtful; see the notes after them.", "values": {"host_band_gap_eV": 6.03, "stable_charges": [1, -1, -3], "transition_levels": [{"charges": "+1/-1", "above_valence_band_eV": 3.52, "below_conduction_band_eV": 2.51}, {"charges": "-1/-3", "above_valence_band_eV": 4.02, "below_conduction_band_eV": 2.0}]}, "structure": {"cell": {"a": 7.419, "c": 6.333}, "sites": [["Ba", "1a", 0, 0, 0], ["Ba", "2d", "1/3", "2/3", 0.1146], ["P", "6g", 0.1763, 0.4002, 0.6027], ["O", "6g", 0.0772, 0.3679, 0.8211], ["N", "2d", "1/3", "2/3", 0.5724], ["N", "6g", 0.0229, 0.3283, 0.4019]], "relaxed_in": "r²SCAN", "starting_structure": "a measured one from the Crystallography Open Database"}, "ground_state": {"method": "r²SCAN", "program": "our DFT code", "energy_above_hull_meV_per_atom": 0, "magnetic_order": "none"}, "notes_on_the_results": {"notes": ["Charges from +1 to −3 were calculated, in a supercell of 69 atoms whose images lie 9.8 Å apart. There, at one mean-value k-point, away from Γ, VASP relaxed 19 defect structures with PBEsol, and then, with r²SCAN, the best at each charge that the defect held. A relaxation stops, often at its first step in the second functional, once it is predicted to gain under 4 meV more in the first or 8 meV in the second, and that gain is counted. One that runs out of steps may have up to 50 meV left. The size correction (after Kumagai and Oba) uses a static permittivity of 9.9 to 11.0 by axis. Of two sites it is on the one that is lowest at a charge of +1, by 0.14 eV in PBEsol. Its other charges were started only there, and on another site its levels may differ.", "As the Fermi level rises through the gap, the defect's charge goes from +1 to −1, then −3. (+1/−1) lies 3.52 eV above the valence-band top and 2.51 eV below the conduction-band bottom. It takes more than one electron at once (negative U), and there the charge 0 lies 0.82 eV higher. (−1/−3) lies 4.02 eV above the valence-band top and 2.00 eV below the conduction-band bottom. It takes more than one electron at once (negative U), and there the charge −2 lies 1.17 eV higher.", "Counting from the valence-band top, the study from r²SCAN's energies, in the same gap, has (+1/−1) at 3.46 eV; (−1/−3) at 3.99 eV.", "At a charge of +1, it has 6 O at 2.56 Å, where Ba had 6 O at 2.74 Å. At a charge of −1, it has 6 O at 2.50 to 2.65 Å and 1 P at 2.84 Å, where Ba had 6 O at 2.74 Å, and one P atom has moved 1.2 Å towards the defect's site. At a charge of −3, it has 6 O at 2.48 to 2.69 Å and 2 P at 2.83 Å, where Ba had 6 O at 2.74 Å, and 2 P atoms have moved 1.2 Å towards the defect's site.", "HSE06 often makes so wide a gap too narrow, by a few tenths of an eV or, in the widest, by over 2 eV, so levels may lie further from one edge or both than is given, and one just inside the true gap may be missed."], "on_the_method": {"known_error": "Twenty donors' levels were 0.13 eV from measured ones on average, but the eight deeper than 0.1 eV were 0.3 off and the worst 1.2."}}, "run_times": {"this_property": ["Our DFT code, r²SCAN single point (23 atoms, 36 k-points): 11 s on 4 vCPUs (AMD EPYC).", "Our DFT code, HSE06 single point with band energies (23 atoms, 18 k-points, bands at 2 k-points): 61 s on 16 vCPUs (AMD EPYC).", "Our DFT code, r²SCAN single point with band energies (23 atoms, 80 k-points, bands at 4 k-points): 15 s on 4 vCPUs (AMD EPYC).", "Our DFT code, r²SCAN DFPT Γ-point phonons, permittivity and Born charges with their ground state (23 atoms, 36 k-points, further k-points of its own for the field's response): 33 s on 16 vCPUs (AMD EPYC).", "pydefect, finite-size charge corrections, 24 runs: 2 to 3 s each on 4 vCPUs (AMD EPYC), summing to 64 s.", "Its runs, timed or not, include those on the perfect crystal, and the semilocal search for the defect's structures."]}}